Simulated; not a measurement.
{"formula": "LiGeBS4", "space_group": "I-4", "property": "spin–orbit splittings at the band edges", "method": {"name": "r²SCAN with spin–orbit coupling", "program": "dft", "known_error": "In our tests on 11 semiconductors with no atom heavier than tellurium, r²SCAN's split-off energies were typically 5% under the measured ones (in Carrier and Wei, arXiv:cond-mat/0403409), while its gaps are usually too narrow, and its spin splittings have had only one test against measurement (Sakano et al., arXiv:1205.3005)."}, "notes": ["The bands, and so the gap, were made self-consistent with spin–orbit coupling, with no atom moved.", "Coordinates of k are in the reciprocal axes of the conventional cell.", "The remaining notes are on the crystal's structure and ground state.", "The gap in r²SCAN is typically 20 to 30% too narrow, by our tests."], "values": {"r²SCAN_gap_without_the_coupling_eV": 2.98, "r²SCAN_gap_with_the_coupling_eV": 2.97, "valence_top_at": "Γ", "conduction_bottom_at": "zone-boundary point k = (0, 0, 1)", "valence_spin_splitting_meV": 0, "valence_spin_splitting_coefficient_α_eV_Å": 0.07, "conduction_spin_splitting_meV": 0, "conduction_spin_splitting_coefficient_α_eV_Å": "under 0.05"}, "structure": {"cell": {"a": 5.559, "c": 8.654}, "sites": [["Li", "2a", 0, 0, 0], ["Ge", "2b", 0, 0, 0.5], ["B", "2c", 0, 0.5, 0.25], ["S", "8g", 0.1997, 0.2718, 0.3588]], "relaxed_in": "r²SCAN", "starting_structure": "a calculated one from the Open Quantum Materials Database"}, "ground_state": {"method": "r²SCAN", "program": "dft", "energy_above_hull_meV_per_atom": 3, "magnetic_order": "none"}, "notes_on_the_results": {"notes": ["Without the coupling, neither edge is a threefold level that lies clear of the other bands, so no split-off energy is given.", "Spins at the valence edge: the band's two branches lie within 1 meV of each other. Near Γ they part by 2αk, with a linear coefficient α of 0.07 eV Å across [0 0 1] and next to nothing along it. The spins turn the opposite way to k as k goes round the point, in Dresselhaus's pattern. Their component along any one axis makes up at most 50% of their squared length, with each direction of k weighted by its splitting squared. Rashba's pattern makes up 0% of the spins' squared length, with the same weights.", "Spins at the conduction edge: the band's two branches lie within 1 meV of each other. Near the zone-boundary point k = (0, 0, 1) they have no splitting that is linear in k, or one with a coefficient under 0.05 eV Å. The fit gives about 0.012, which is too small to be resolved here."]}, "run_times": {"this_property": ["r²SCAN+SOC single point with band energies (7 atoms, 4×4×4 k-mesh, with a search for the band edges over many further k-points): 9 s on 16 vCPUs (Intel Xeon)."]}}